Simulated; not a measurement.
{"formula": "Hf2Pd3Zn", "space_group": "P4mm", "property": "Bader charges", "method": {"name": "r²SCAN, with Bader's analysis of the density", "program": "our DFT code", "known_error": "In our tests on over 100 crystals, our DFT code's and VASP's mean charges of an element differed by 0.01 e in the median, and by about 0.3 e at most, in perchlorates, where our DFT code's match a calculation with all the electrons."}, "notes": ["Sites are numbered by element in the order of the structure's list, and are given only where an element's atoms differ by 0.05 e or more.", "A Bader charge is not an oxidation state: in a salt it's usually smaller, and in an alloy it also counts how the atoms share the space.", "Our own script averages the atoms' charges, and gives any maximum of the density on a bond between two like atoms of a non-metal or metalloid to those atoms.", "Electrons between the atoms, as in an electride, count as an atom's unless the density has a maximum there.", "The values leave out spin–orbit coupling."], "structure": {"cell": {"a": 3.432, "c": 8.539}, "sites": [["Hf", "1a", 0, 0, 0], ["Hf", "1b", 0.5, 0.5, 0.4843], ["Pd", "1a", 0, 0, 0.3314], ["Pd", "1a", 0, 0, 0.6711], ["Pd", "1b", 0.5, 0.5, 0.1435], ["Zn", "1b", 0.5, 0.5, 0.8171]], "relaxed_in": "r²SCAN", "starting_structure": "a calculated one from the Open Quantum Materials Database"}, "values": {"mean_charges_e": {"Hf": 1.72, "Pd": -1.06, "Zn": -0.24}, "charges_of_unlike_sites_e": {"Hf1": 1.66, "Hf2": 1.77, "Pd1": -1.02, "Pd2": -1.06, "Pd3": -1.1}, "mean_basin_volumes_Å3": {"Hf": 13.3, "Pd": 19.6, "Zn": 15.1}}, "ground_state": {"method": "r²SCAN", "program": "our DFT code", "energy_above_hull_meV_per_atom": 0, "magnetic_order": "none"}, "run_times": {"this_property": ["Our DFT code, r²SCAN single point with Bader charges (6 atoms, 784 k-points): 36 s on 4 vCPUs (AMD EPYC)."]}}